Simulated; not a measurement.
{"formula": "CuSO4", "space_group": "Pnma", "property": "the electronic and static permittivities, Born charges and optical vibrations at Γ", "method": {"name": "the dielectric response, starting from the crystal as relaxed in revPBE+D3", "program": "our DFT code", "run_in": "revPBE+D3", "as_run": ["Our DFT code calculated the response to a field and the vibrations at Γ by perturbation theory in revPBE+D3, for the relaxed crystal, in its magnetic order and averaged over that order's domains."], "by_quantity": ["birefringence: revPBE+D3, of the electrons alone, at long wavelengths; in size", "refractive index: revPBE+D3, of the electrons alone, at long wavelengths"], "in_general": "Perturbation theory gives the electronic permittivity and, except in most magnets, the Born charges. Where it can't take the ground state's functional, another stands in. Harmonic vibrations give the ions' part. Against measurements, r²SCAN's electronic permittivity was typically 5% off (HSE06's 2%), at worst 31% high or 66% low, and the top frequency 3%. Across 120 crystals, r²SCAN's static permittivity was typically 4% off below 20, and 21% above. Our DFT code gives the electrons' response and force constants. A repeat uses VASP. Our own scripts take slopes where runs give only forces or Berry phases, impose symmetry and sum rules, find the modes, and apply Gonze and Lee's formulas.", "caveats": ["In our tests r²SCAN's ε∞ was 7% above measurement in GaAs, but 29% in Cu₂O, whose band edge has d states."]}, "notes": ["Our DFT code calculated the response to a field and the vibrations at Γ by perturbation theory in revPBE+D3, for the relaxed crystal, in its magnetic order and averaged over that order's domains."], "caution": "Some of these results are doubtful; see the notes after them.", "structure": {"cell": {"a": 8.469, "b": 6.715, "c": 4.919}, "sites": [["Cu", "4a", 0, 0, 0], ["S", "4c", 0.1849, 0.25, 0.4477], ["O", "4c", 0.1382, 0.25, 0.7344], ["O", "4c", 0.368, 0.25, 0.4234], ["O", "8d", 0.1329, 0.0635, 0.311]], "relaxed_in": "revPBE+D3", "starting_structure": "a measured one from the Crystallography Open Database"}, "values": {"electronic_permittivity": 7.06, "static_permittivity": 11.6, "refractive_index": 2.658, "birefringence": 0.292, "lowest_optical_vibration_at_Γ_in_cm⁻¹": 71, "highest_vibration_at_Γ_without_the_longitudinal_shift_in_cm⁻¹": 1148, "highest_vibration_at_Γ_with_the_longitudinal_shift_in_cm⁻¹": 1174}, "notes_on_the_results": {"notes": ["Electronic permittivity ε∞, with the ions held: 6.34 along a, 7.89 along b and 6.97 along c, with a mean of 7.06. Well below the gap and above the vibrations, the mean gives a refractive index of 2.658, and the birefringence is 0.292. In revPBE+D3, whose gaps are usually too narrow, the least direct gap is only 0.60 eV, so the index and the figures that follow from it may be too large. In our tests r²SCAN's ε∞ was 7% above measurement in GaAs, but 29% in Cu₂O, whose band edge has d states.", "Born charges in e, as means over directions: Cu +2.25 (principal values +1.90, +2.20 and +2.64), S +4.04 (principal values +3.33, +3.70 and +5.09), O1 −1.50 (principal values −2.34, −1.18 and −0.97), O2 −1.66 (principal values −3.08, −1.24 and −0.67), O3 −1.56 (principal values −3.10, −0.87 and −0.72).", "Static permittivity, with the ions free and the cell held: 11.8 along a, 12.1 along b and 10.9 along c, with a mean of 11.6. Of the 4.53 that the ions add to the mean, 0.65 comes from the vibration at 142 cm⁻¹ (kinetic energy 78% Cu and 19% O) and 0.59 from that at 133 cm⁻¹ (58% Cu and 35% O). The lowest vibration that adds 0.1 or more is at 73 cm⁻¹ (44% O, 43% Cu and 13% S), and adds 0.12. The polar vibrations' mean frequency, weighted by what each adds and taken over inverse squares, is 158 cm⁻¹.", "Optical vibrations at Γ, without the longitudinal shift, run from 71 to 1148 cm⁻¹, and number 69. The lowest one's kinetic energy is 95% Cu, and the highest one's 56% O and 44% S. With the field that a long polar wave brings, the highest frequency in any direction is 1174 cm⁻¹."], "on_the_method": {"caveats": ["In revPBE+D3, whose gaps are usually too narrow, the least direct gap is only 0.60 eV, so the index and the figures that follow from it may be too large."]}}, "run_times": {"this_calculation": ["Our DFT code, revPBE+D3 DFPT Γ-point phonons, permittivity and Born charges with their ground state (24 atoms, 144 k-points, 576-point k-mesh for the field's response in a reduced basis, spin-polarised): 49 min on 16 vCPUs (AMD EPYC)."]}}